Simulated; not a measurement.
{"molecule": "ZrCl4(thf)", "what": "The cross section and rate for the ionisation of tetrachloro(tetrahydrofuran)zirconium by electrons, with its polarisability, in the gas", "formula": "C4H8Cl4OZr", "ligands": {"thf": "tetrahydrofuran"}, "about": "Each species is calculated as one molecule in vacuum, in its lowest form found. Molecules are chosen to fill series, and some have never been made.", "series": ["The ions of MCl4(thf), in the gas", "The ions of ZrCl4L (L neutral), in the gas"], "method": {"structure": "The lowest form found of the neutral, a singlet, from starts that the learned potential OrbMol-v2 proposed. It was relaxed in ωB97X-D3(BJ), in PySCF.", "cross_section": "The binary-encounter-Bethe (BEB) model of Kim and Rudd (Phys. Rev. A 50, 3954), a formula with no fitted constant, on the binding and kinetic energies of Hartree–Fock orbitals from PySCF 2.15.1. Those are in def2-TZVP. The level with the largest share (94%) of the orbital that ωB97X-D3(BJ)'s ion lacks is moved to ωB97M-V's vertical ionisation energy, as is any that lies above that, and the others keep Hartree–Fock's energies, which are often too deep. The rates depend strongly on those levels, so they're rougher than the peak. It's the total over all the ions that a collision gives, but leaves out excitation followed by autoionisation. Orbitals of like energies are listed together. Atoms beyond Ne have that basis uncontracted, and SBKJC core potentials, after Huo and Kim (Chem. Phys. Lett. 319, 576). Ionisation from those cores is left out.", "on_G₀W₀'s_levels": "The same sum, on ωB97X-D3(BJ)'s orbitals in that basis, with their binding energies from PySCF's G₀W₀ (density-fitted, by analytic continuation), and with no level moved. Each estimates a band of the photoelectron spectrum, without spin–orbit coupling, though beyond about 20 eV a real band often breaks up into satellites. Levels that DFT puts deeper than 40 eV only keep DFT's energies, and are marked so. A level's make-up is Löwdin's, in the free atoms' orbitals.", "dipole_and_polarisability": "ωB97M-V without its VV10 term, in PySCF, with all electrons in x2c-TZVPPall and diffuse functions. The polarisability is the electronic part alone, from the dipole in small static fields."}, "checks_against_measurements": ["On 1 measured peak cross section of a transition metal's compound, BEB on Hartree–Fock's levels is off by 0.30 Å² (2.0%), but that is too few to judge. BEB on G₀W₀'s levels is off by 9.7%.", "The rates, and the cross sections away from the peak, aren't checked.", "On 23 measured first photoelectron bands of transition metals' compounds (mostly closed shells), G₀W₀ is off by a mean of 0.25 eV (2.6%) and at most 0.7 eV, which passes the limit of 5% that was set beforehand. Their deeper levels aren't checked.", "On 16 measured polarisabilities (of hydrides, halides, three metallocenes and OsO4), ωB97M-V is off by a mean of 0.31 Å³ (3.6%), which passes the limit of 6% that was set beforehand, as do its trends. It had no case like this one, so this counts as unchecked."], "vertical_ionisation_energy_eV": {"ωB97M-V": 10.84, "PBE0-D3(BJ)": 10.26, "r²SCAN-D4": 9.85, "B2GP-PLYP-D3(BJ)": 10.78}, "Hartree–Fock_orbitals_[binding_eV,kinetic_eV,electrons]": [[11.9, 24.3, 4, "moved to the ionisation energy"], [12.4, 23.2, 2], [12.5, 26.7, 2], [12.8, 24.4, 2], [12.8, 29.5, 2], [13.1, 33.1, 2], [13.3, 22.7, 2], [13.4, 26.2, 2], [13.6, 30.7, 2], [14.0, 27.3, 6], [14.3, 25.2, 2], [14.4, 34.0, 2], [14.8, 33.5, 2], [15.7, 43.5, 2], [16.6, 38.5, 2], [17.3, 27.2, 2], [17.7, 42.8, 2], [20.1, 34.5, 4], [23.2, 37.4, 2], [23.4, 41.3, 2], [28.3, 38.8, 2], [28.8, 16.7, 6], [29.3, 14.9, 2], [30.1, 40.2, 2], [39.1, 66.6, 2], [43.8, 40.6, 6], [71.2, 27.9, 2], [307.3, 436.0, 8], [561.4, 794.4, 2]], "BEB_cross_section_Å²": {"12 eV": 0.296, "15 eV": 2.61, "20 eV": 8.61, "30 eV": 17.1, "50 eV": 24.5, "70 eV": 26.2, "100 eV": 25.6, "200 eV": 20.4, "500 eV": 12.0, "1000 eV": 7.25}, "its_peak": {"eV": 76, "Å²": 26.2}, "BEB_rate_coefficient_for_Maxwellian_electrons_m³_per_s": {"kT = 2 eV": {"value": 3.6e-16, "with_the_methods'_highest_and_lowest_ionisation_energies": [3.6e-16, 5e-16]}, "kT = 3 eV": {"value": 3.8e-15, "with_the_methods'_highest_and_lowest_ionisation_energies": [3.8e-15, 4.5e-15]}, "kT = 5 eV": {"value": 2.9e-14, "with_the_methods'_highest_and_lowest_ionisation_energies": [2.9e-14, 3.2e-14]}, "kT = 10 eV": {"value": 1.7e-13, "with_the_methods'_highest_and_lowest_ionisation_energies": [1.7e-13, 1.8e-13]}}, "on_G₀W₀'s_levels": {"G₀W₀_levels_[binding_eV,kinetic_eV,electrons,make-up]": [[11.0, 25.0, 4, "98% Cl 3p"], [11.4, 44.7, 2, "38% O 2p, 38% Cl 3p"], [11.5, 23.5, 2, "99% Cl 3p"], [11.6, 31.5, 2, "75% Cl 3p"], [11.9, 25.0, 4, "88% Cl 3p"], [12.3, 27.9, 2, "81% Cl 3p"], [12.4, 24.4, 4, "74% Cl 3p"], [12.9, 26.4, 4, "66% Cl 3p"], [13.1, 29.2, 2, "35% C 2p, 31% H 1s"], [13.2, 25.1, 2, "78% Cl 3p"], [13.4, 35.4, 2, "68% C 2p"], [13.8, 33.7, 2, "65% C 2p, 20% H 1s"], [14.3, 44.6, 2, "39% C 2p, 34% O 2p"], [15.4, 37.2, 2, "47% C 2p, 26% H 1s"], [16.1, 28.0, 2, "65% C 2p, 30% H 1s"], [16.2, 43.4, 2, "39% C 2p, 34% O 2p"], [18.2, 33.0, 4, "49% C 2p, 24% O 2p"], [20.9, 39.0, 2, "31% C 2p, 29% C 2s"], [20.9, 41.9, 2, "33% C 2s, 27% C 2p"], [23.9, 16.3, 4, "90% Cl 3s"], [24.2, 18.5, 2, "83% Cl 3s"], [24.3, 15.1, 2, "85% Cl 3s"], [24.8, 39.1, 2, "47% C 2s"], [26.1, 41.7, 2, "53% C 2s"], [33.1, 66.4, 2, "58% O 2s"], [38.4, 40.4, 6, "97% Zr 4p"], [62.6, 27.9, 2, "98% Zr 4s", "DFT's"], [281.2, 435.5, 8, "99% C 1s", "DFT's"], [525.0, 793.8, 2, "100% O 1s", "DFT's"]], "BEB_cross_section_Å²": {"12 eV": 0.38, "15 eV": 4.1, "20 eV": 11.1, "30 eV": 20.8, "50 eV": 28.6, "70 eV": 30.1, "100 eV": 29.2, "200 eV": 22.9, "500 eV": 13.3, "1000 eV": 8.04}, "its_peak": {"eV": 72, "Å²": 30.1}, "BEB_rate_coefficient_for_Maxwellian_electrons_m³_per_s": {"kT = 2 eV": 5.3e-16, "kT = 3 eV": 5.2e-15, "kT = 5 eV": 3.8e-14, "kT = 10 eV": 2.1e-13}, "agreement": "Its first level, at 11.01 eV, is 1% above ωB97M-V's vertical ionisation energy without its spin–orbit shift. Its peak is 15% above that on Hartree–Fock's levels, and its rate at kT = 3 eV is 38% above theirs."}, "in_ωB97M-V": {"dipole_moment_D": 6.93, "mean_polarisability_Å³": 21.8}, "atoms_in_ωB97X-D3(BJ)_Å": "Zr 0.000 0.000 0.000; Cl 1.861 -0.110 1.425; Cl -1.056 -2.029 -0.580; Cl 1.170 0.285 -2.003; Cl -1.251 1.985 -0.100; C -3.152 -1.328 2.814; C -2.021 -1.466 3.834; C -0.786 -1.279 2.968; O -1.195 -0.332 1.938; C -2.649 -0.205 1.920; H -4.125 -1.088 3.266; H -3.260 -2.256 2.231; H -2.083 -0.671 4.594; H -2.016 -2.436 4.351; H -0.485 -2.214 2.468; H 0.079 -0.848 3.486; H -2.893 0.797 2.304; H -2.990 -0.284 0.879", "run_times": ["ωB97X-D3(BJ) relaxations of a neutral species, with its vibrations, and its single points in four functionals and with spin–orbit coupling, and its ions at that structure, its Hartree–Fock orbitals and its dipole in small fields, in PySCF (18 atoms): 1,494 s on 16 vCPUs (AMD EPYC).", "ωB97X-D3(BJ) single points of a neutral and its cation, with the neutral's Hartree–Fock orbitals and G0W0 levels, in PySCF (18 atoms): 319 s on 16 vCPUs (AMD EPYC)."]}